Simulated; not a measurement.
{"material": "amorphous SiO₂/largely crystalline HfO₂ with an oxide layer of 50% In and 50% Nb", "family": "dipole layers between amorphous silica and largely crystalline hafnia", "design": {"dopant": "Nb", "codopant": "In", "share": 50}, "added_cations_1e14_per_cm2": {"In": 3.63, "Nb": 3.63}, "method": "Learned potentials made this structure. NEP89 quenched the two films, and PET-MAD relaxed them, and then, with every mass set to 25 u, melted the middle of the stack at 5000 K, held it at 3200 K for 4.5 ps, cooled it to 1400 K in 9 ps and then to 100 K, and relaxed it. r²SCAN at 500 eV (PAW, Γ point, dipole correction) then relaxed it for up to 12 steps, towards 0.12 eV/Å. Atoms tagged 0 stayed where the potentials put them, and those tagged 2 moved as one body. The undoped stacks' and crystalline oxides' values were calculated beforehand in the DFT code, with the same PAW files. A threshold shift is the vacuum step of a blank, which is the same stack with a layer of HfO₂, less this stack's.", "check_against_measurements": "This method missed its check: for six elements, differences between mean shifts were 0.32 V off, where 0.25 was allowed and predicting no change gives 0.44. That supports a large change's direction, and not its size. The other quantities are unchecked. No measured shift was compared for In. No measured shift was compared for Nb.", "limits": "There is no silicon channel, gate metal or fixed charge, and the layer was put at the interface by hand. The potentials have no explicit long-range electrostatics. PET-MAD's energies favour large dipoles more than r²SCAN's do, so it probably exaggerates differences between layers. The slab's free faces can set its gap. The melt's height is fixed by an assumed volume for each oxide, which the added thickness mostly repeats.", "note": "This is one small glass. Its step scatters from glass to glass by 0.6 to 1.2 V, depending on the layer, so only the mean of many is a prediction. A state's shares are as the DFT code divides it among the atoms, and another division would give other shares.", "zero_of_the_shifts": "The blank only adds HfO₂ to HfO₂, which should shift nothing, yet its vacuum step lies 0.26 ± 0.05 V from that of the stack with no layer, for an unknown cause. So the zero of these shifts is unsure by about that much, and those from the blank were mostly more negative than the measured ones. This layer's mean shift is negative from the blank and positive from the stack with no layer, so the calculation doesn't show which way it moves a threshold.", "threshold_shift_of_all_cells_V": {"mean": -0.036, "standard_error": 0.068, "cells": 126, "mean_from_the_stack_with_no_layer": 0.229}, "r2SCAN": {"vacuum_step_hafnia_less_silica_eV": -0.428, "slab_gap_eV": 2.047, "highest_filled_state_shares": {"O": 0.92, "Si": 0.0, "Hf": 0.08, "Nb": 0.0, "In": 0.0}, "lowest_empty_state_shares": {"O": 0.55, "Si": 0.07, "Hf": 0.0, "Nb": 0.02, "In": 0.36}, "threshold_shift_V": -0.938, "largest_force_left_eV_per_angstrom": 0.062, "dopants": {"In": {"effective_coordination_number": 3.83, "oxygen_bond_angstrom": 2.064, "share_of_its_oxygens_on_Si": 0.86, "share_of_its_oxygens_on_Hf": 0.0}, "Nb": {"effective_coordination_number": 4.26, "oxygen_bond_angstrom": 1.894, "share_of_its_oxygens_on_Si": 0.41, "share_of_its_oxygens_on_Hf": 0.47}}, "Si_O_Si_bridges": 39, "oxygens_on_one_Si": 18, "O_O_bonds": 0}, "structure_from_the_learned_potentials": {"cell_angstrom": [10.5, 10.5, 30.0], "elements": "O O O O O Si Si O Si Si Si Si O O O O O O Si O O O Si O Si Si O Si Si O O O O O O Si O O O O Si O O O O Si Si Si O O O Si Si Si O O O O O O O Si O O O Si O O Si Si O O Hf O O O Hf Hf O O O O Hf O O Hf O O Hf O Hf O O O Hf O O O O O Hf Hf O O O O O O O Hf O O O O O O O Hf Hf Hf Hf O O O O O Hf O O Hf Hf O O Hf Hf O O Hf Hf O Hf Hf O O Nb In O O O O O O O O O Nb In O O O In O O Nb In O Nb O", "tags": "000111011101001011000011101100111010001100010100101011000010011110001111122112112121112111222211122221122222211211121122211122222212112112111221111111111111111111111111", "positions_angstrom": [[0.65, 7.372, 8.893], [7.923, 1.244, 9.121], [8.606, 9.774, 6.108], [2.501, 2.831, 12.93], [1.812, 6.32, 11.139], [7.825, 6.763, 10.31], [7.054, 9.508, 6.551], [6.57, 7.075, 11.342], [8.082, 2.829, 9.454], [5.053, 7.635, 11.66], [3.577, 5.791, 7.483], [1.384, 10.082, 14.558], [9.646, 9.429, 8.416], [1.666, 3.479, 5.556], [8.881, 8.015, 10.423], [0.365, 2.667, 7.654], [0.325, 4.356, 12.263], [4.148, 7.001, 12.901], [6.63, 6.561, 7.286], [2.725, 1.775, 7.178], [2.504, 6.864, 6.884], [7.392, 6.573, 8.731], [2.998, 1.321, 12.677], [2.408, 0.624, 11.379], [7.665, 4.114, 13.886], [6.426, 0.661, 8.859], [5.554, 0.488, 10.193], [9.394, 4.184, 11.508], [10.016, 9.482, 6.848], [9.395, 3.806, 5.784], [9.449, 3.161, 10.271], [8.694, 5.549, 10.955], [10.451, 0.399, 14.344], [0.58, 0.2, 6.665], [6.047, 4.141, 13.495], [1.262, 1.297, 7.668], [8.175, 3.65, 8.097], [7.003, 2.709, 5.857], [6.751, 3.32, 10.214], [4.172, 7.232, 10.371], [0.353, 3.848, 6.508], [1.536, 0.612, 9.096], [5.041, 6.431, 7.575], [4.661, 1.409, 12.4], [3.737, 4.37, 6.738], [4.827, 3.334, 17.032], [5.783, 1.675, 6.166], [3.136, 2.977, 6.172], [8.384, 3.494, 12.585], [4.432, 2.27, 5.439], [2.659, 0.378, 13.917], [7.929, 3.869, 6.51], [3.194, 5.885, 10.436], [1.026, 0.253, 10.618], [6.676, 9.743, 8.124], [6.801, 7.912, 6.381], [5.627, 1.62, 7.801], [6.175, 0.134, 5.725], [5.116, 9.218, 12.041], [0.434, 5.36, 7.124], [0.163, 8.031, 6.431], [10.212, 8.461, 9.586], [0.732, 9.145, 10.648], [4.831, 3.794, 18.651], [1.184, 8.62, 13.929], [0.928, 6.899, 7.337], [2.892, 5.455, 8.915], [7.207, 5.324, 6.399], [5.72, 0.189, 11.771], [1.345, 3.884, 13.457], [3.942, 4.699, 11.267], [8.928, 6.372, 18.963], [10.325, 2.666, 19.139], [1.53, 0.154, 22.548], [10.275, 8.259, 24.558], [10.467, 6.589, 21.009], [7.084, 7.416, 18.637], [3.278, 1.571, 23.031], [7.962, 7.21, 16.666], [10.271, 1.266, 20.551], [6.779, 0.201, 24.502], [1.992, 0.986, 18.696], [10.276, 6.819, 23.034], [7.738, 0.853, 18.56], [1.548, 6.456, 18.902], [8.319, 5.06, 20.357], [5.026, 7.934, 22.744], [10.215, 9.302, 20.818], [1.492, 10.359, 20.412], [4.929, 1.132, 18.965], [5.027, 9.407, 24.133], [8.538, 5.405, 22.548], [3.277, 0.202, 24.504], [8.524, 7.931, 22.746], [3.24, 2.581, 19.352], [3.197, 1.312, 20.947], [4.882, 0.395, 16.13], [6.773, 8.26, 24.561], [5.027, 2.685, 22.741], [6.778, 5.45, 24.503], [5.027, 4.157, 24.131], [1.555, 5.145, 20.456], [10.243, 0.794, 11.445], [10.28, 5.45, 24.508], [3.277, 5.452, 24.506], [3.278, 8.261, 24.558], [8.538, 0.154, 22.548], [1.529, 5.404, 22.549], [10.279, 0.199, 24.506], [10.328, 7.762, 19.429], [10.241, 4.106, 20.574], [8.528, 2.682, 22.746], [3.269, 6.588, 20.892], [6.845, 6.586, 20.93], [6.755, 5.378, 18.833], [1.526, 7.932, 22.747], [6.528, 9.163, 17.357], [3.105, 7.768, 19.221], [3.276, 6.822, 23.033], [6.775, 6.821, 23.034], [1.528, 9.407, 24.133], [6.574, 3.881, 20.799], [8.47, 3.368, 19.006], [2.216, 5.202, 13.974], [5.032, 0.158, 22.548], [10.279, 3.01, 24.555], [8.528, 9.406, 24.133], [6.776, 3.011, 24.557], [1.53, 2.682, 22.744], [1.53, 4.156, 24.133], [8.365, 10.229, 20.32], [3.28, 3.01, 24.558], [4.948, 7.029, 18.92], [5.176, 5.392, 20.29], [6.776, 1.572, 23.032], [6.232, 2.496, 17.074], [1.385, 8.97, 18.929], [8.531, 4.156, 24.132], [5.03, 10.346, 20.521], [6.781, 1.215, 20.881], [6.646, 2.586, 19.246], [10.279, 1.569, 23.031], [5.028, 5.407, 22.547], [1.559, 3.634, 18.925], [6.712, 0.381, 16.928], [1.974, 7.081, 12.947], [3.823, 9.309, 17.979], [3.312, 9.264, 20.615], [6.586, 9.163, 20.212], [0.428, 3.113, 14.561], [7.162, 0.492, 12.336], [8.122, 0.589, 15.672], [10.133, 2.079, 17.09], [8.412, 8.62, 13.816], [4.628, 4.508, 16.015], [9.573, 1.945, 15.419], [9.032, 10.192, 12.693], [5.868, 7.048, 14.789], [3.49, 2.375, 17.122], [8.224, 5.6, 14.14], [4.53, 5.487, 14.297], [8.149, 3.184, 15.116], [1.802, 10.143, 16.118], [7.654, 7.266, 14.899], [5.403, 3.401, 11.622], [8.692, 8.847, 18.886], [3.279, 0.3, 17.145], [3.374, 4.117, 20.652]]}, "structure_after_r2SCAN": {"cell_angstrom": [10.5, 10.5, 30.0], "elements": "O O O O O Si Si O Si Si Si Si O O O O O O Si O O O Si O Si Si O Si Si O O O O O O Si O O O O Si O O O O Si Si Si O O O Si Si Si O O O O O O O Si O O O Si O O Si Si O O Hf O O O Hf Hf O O O O Hf O O Hf O O Hf O Hf O O O Hf O O O O O Hf Hf O O O O O O O Hf O O O O O O O Hf Hf Hf Hf O O O O O Hf O O Hf Hf O O Hf Hf O O Hf Hf O Hf Hf O O Nb In O O O O O O O O O Nb In O O O In O O Nb In O Nb O", "tags": "000111011101001011000011101100111010001100010100101011000010011110001111122112112121112111222211122221122222211211121122211122222212112112111221111111111111111111111111", "positions_angstrom": [[0.65, 7.372, 8.893], [7.923, 1.244, 9.121], [8.606, 9.774, 6.108], [2.584, 2.903, 12.823], [1.908, 6.403, 11.15], [7.866, 6.762, 10.293], [7.054, 9.508, 6.551], [6.623, 7.048, 11.333], [8.087, 2.83, 9.463], [5.134, 7.674, 11.63], [3.577, 5.791, 7.483], [1.529, 10.204, 14.621], [9.646, 9.429, 8.416], [1.666, 3.479, 5.556], [8.901, 8.021, 10.408], [0.365, 2.667, 7.654], [0.408, 4.386, 12.192], [4.254, 7.058, 12.888], [6.63, 6.561, 7.286], [2.725, 1.775, 7.178], [2.504, 6.864, 6.884], [7.392, 6.573, 8.731], [3.078, 1.382, 12.64], [2.491, 0.605, 11.376], [7.779, 4.27, 13.927], [6.426, 0.661, 8.859], [5.585, 0.51, 10.203], [9.46, 4.207, 11.483], [10.016, 9.482, 6.848], [9.395, 3.806, 5.784], [9.457, 3.139, 10.28], [8.762, 5.552, 10.889], [10.587, 0.515, 14.434], [0.58, 0.2, 6.665], [6.148, 4.25, 13.566], [1.262, 1.297, 7.668], [8.175, 3.65, 8.097], [7.003, 2.709, 5.857], [6.767, 3.331, 10.229], [4.234, 7.302, 10.339], [0.353, 3.848, 6.508], [1.536, 0.612, 9.096], [5.041, 6.431, 7.575], [4.742, 1.463, 12.391], [3.737, 4.37, 6.738], [4.982, 3.528, 17.116], [5.783, 1.675, 6.166], [3.136, 2.977, 6.172], [8.455, 3.608, 12.616], [4.432, 2.27, 5.439], [2.772, 0.514, 13.937], [7.929, 3.869, 6.51], [3.267, 5.94, 10.42], [1.083, 0.269, 10.64], [6.676, 9.743, 8.124], [6.801, 7.912, 6.381], [5.627, 1.62, 7.801], [6.175, 0.134, 5.725], [5.251, 9.249, 12.027], [0.434, 5.36, 7.124], [0.163, 8.031, 6.431], [10.229, 8.476, 9.592], [0.746, 9.168, 10.648], [4.986, 3.995, 18.727], [1.357, 8.742, 13.969], [0.928, 6.899, 7.337], [2.892, 5.455, 8.915], [7.207, 5.324, 6.399], [5.807, 0.243, 11.78], [1.45, 3.963, 13.391], [4.066, 4.776, 11.214], [9.082, 6.564, 19.046], [10.473, 2.88, 19.218], [1.687, 0.358, 22.626], [10.431, 8.463, 24.636], [10.629, 6.788, 21.078], [7.232, 7.602, 18.725], [3.434, 1.775, 23.109], [8.083, 7.32, 16.73], [10.436, 1.46, 20.591], [6.935, 0.405, 24.58], [2.182, 1.165, 18.759], [10.432, 7.023, 23.112], [7.881, 1.035, 18.613], [1.712, 6.647, 18.972], [8.474, 5.26, 20.445], [5.182, 8.138, 22.822], [10.37, 9.5, 20.89], [1.654, 10.549, 20.496], [5.09, 1.334, 19.033], [5.183, 9.611, 24.211], [8.694, 5.61, 22.626], [3.433, 0.406, 24.582], [8.68, 8.136, 22.824], [3.398, 2.786, 19.43], [3.355, 1.511, 21.015], [5.038, 0.597, 16.209], [6.929, 8.464, 24.639], [5.183, 2.889, 22.819], [6.935, 5.654, 24.581], [5.183, 4.361, 24.209], [1.71, 5.345, 20.535], [10.346, 0.847, 11.506], [10.436, 5.654, 24.586], [3.433, 5.656, 24.584], [3.434, 8.466, 24.636], [8.694, 0.358, 22.626], [1.686, 5.608, 22.627], [10.435, 0.404, 24.584], [10.484, 7.962, 19.504], [10.396, 4.297, 20.652], [8.684, 2.887, 22.824], [3.42, 6.787, 20.965], [7.001, 6.788, 20.999], [6.906, 5.57, 18.916], [1.683, 8.136, 22.825], [6.712, 9.347, 17.378], [3.268, 7.961, 19.306], [3.432, 7.026, 23.111], [6.931, 7.025, 23.112], [1.684, 9.611, 24.211], [6.721, 4.078, 20.873], [8.621, 3.567, 19.086], [2.308, 5.276, 13.916], [5.188, 0.362, 22.626], [10.435, 3.214, 24.633], [8.684, 9.61, 24.211], [6.932, 3.215, 24.635], [1.686, 2.886, 22.822], [1.686, 4.36, 24.211], [8.512, 10.416, 20.401], [3.436, 3.214, 24.636], [5.103, 7.222, 18.988], [5.327, 5.59, 20.378], [6.932, 1.777, 23.11], [6.392, 2.703, 17.14], [1.553, 9.167, 19.016], [8.687, 4.36, 24.21], [5.178, 10.557, 20.607], [6.943, 1.416, 20.947], [6.807, 2.792, 19.324], [10.435, 1.773, 23.109], [5.184, 5.611, 22.625], [1.713, 3.826, 19.007], [6.866, 0.577, 16.991], [2.08, 7.181, 12.956], [4.007, 9.519, 18.079], [3.476, 9.457, 20.698], [6.727, 9.369, 20.285], [0.566, 3.219, 14.533], [7.244, 0.582, 12.344], [8.259, 0.803, 15.698], [10.289, 2.291, 17.142], [8.52, 8.769, 13.925], [4.771, 4.719, 16.109], [9.725, 2.119, 15.478], [9.124, 10.354, 12.831], [5.934, 7.244, 14.869], [3.644, 2.572, 17.192], [8.274, 5.785, 14.137], [4.66, 5.648, 14.373], [8.324, 3.389, 15.163], [1.987, 10.277, 16.17], [7.729, 7.426, 14.982], [5.499, 3.488, 11.71], [8.838, 9.039, 18.964], [3.433, 0.486, 17.227], [3.53, 4.312, 20.73]]}, "run_times": ["melt and quench of 2 cells with the learned potential PET-MAD, 64 runs (168 atoms): 4,223 to 6,777 s each on 4 vCPUs (AMD EPYC).", "r²SCAN relaxation, 127 runs (168 atoms): 143 to 1,041 s each on 16 vCPUs (AMD EPYC, Intel Xeon).", "HSE06 single point, 4 runs (168 atoms): 606 to 761 s each on 16 vCPUs (AMD EPYC, Intel Xeon)."]}